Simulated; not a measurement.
{"formula": "BaLa2NiO5", "space_group": "Immm", "property": "band gap and magnetic moments under pressure", "method": {"name": "r²SCAN+U (U = 2.4 eV on Ni), from cells of slightly less and more volume with the shape and atoms relaxed, at 0 K", "program": "dft", "known_error": "In our tests of r²SCAN on nine mostly stiff crystals without moments, the gap's dE/d ln V was on average 1.0 eV from the measured one and its dE/dP 7 meV per GPa, though a soft crystal's error per GPa can be many times that, and those tests say nothing of a magnet's slopes."}, "notes": ["The remaining notes are on the crystal's structure and ground state.", "In our tests on oxides of divalent Mn or Ni, the gap in r²SCAN with a U was mostly too narrow, by up to 1.8 eV.", "r²SCAN+U can choose the wrong magnetic order, or give one to a crystal that really has none."], "values": {"gap_slope_with_pressure_meV_per_GPa": -35.8, "gap_slope_with_log_volume_eV": 4.34, "least_direct_gap_slope_with_log_volume_eV": 3.82, "log_moment_slope_with_log_volume": 0.04, "hydrostatic_bulk_modulus_GPa": 121}, "structure": {"cell": {"a": 3.888, "b": 6.038, "c": 11.851}, "sites": [["Ba", "2a", 0, 0, 0], ["La", "4j", 0.5, 0, 0.2979], ["Ni", "2c", 0.5, 0.5, 0], ["O", "2d", 0.5, 0, 0.5], ["O", "8l", 0, 0.2422, 0.3584]], "relaxed_in": "r²SCAN+U (U = 2.4 eV on Ni)", "starting_structure": "a calculated one from the Open Quantum Materials Database"}, "ground_state": {"method": "r²SCAN+U", "program": "dft", "energy_above_hull_meV_per_atom": 0, "band_gap_eV": 2.59, "magnetic_order": "antiferromagnetic"}, "notes_on_the_results": {"notes": ["With 2% less and more volume (steps of 0.02 in ln V), and the shape and atoms relaxed, in the same magnetic order, the pressure changes by +2.53 and −2.33 GPa, which is a bulk modulus of 121 GPa. Each 1% of volume changes a by 0.29%, b by 0.38% and c by 0.33%.", "The r²SCAN+U gap changes by −90 meV when squeezed and by +84 meV when stretched, so dE/d ln V is 4.34 eV and dE/dP is −35.8 meV per GPa.", "The least direct gap changes by −79 meV when squeezed and by +74 meV when stretched, so its dE/d ln V is 3.82 eV and its dE/dP is −31.5 meV per GPa.", "The integral of the spin density's size, which is 0.23 μB per atom, changes by −0.09% when squeezed and by +0.08% when stretched, so d ln m/d ln V is 0.04."]}, "run_times": {"this_property": ["r²SCAN+U relaxation in a fixed cell, 7 runs (18 atoms, 160 k-points, spin-polarised): from 22 s (1 step) to 61 s (4 steps) on 16 vCPUs (AMD EPYC), summing to 4.4 min.", "r²SCAN+U single point with band energies, 3 runs (18 atoms, 160 k-points, bands at 26 k-points, spin-polarised): 19 to 31 s each on 16 vCPUs (AMD EPYC), summing to 74 s.", "Together these used 90 vCPU-minutes."]}}